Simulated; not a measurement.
{"formula": "SrAuSbTe3", "space_group": "P2_1/m", "property": "effective masses", "method": {"name": "r²SCAN+rVV10 without spin–orbit coupling or phonons, as the bare bands' conductivity masses, averaged over each edge's carriers at 300 K", "program": "The DFT code and BoltzTraP2 26.3.1", "known_error": "In our tests against HSE06 with spin–orbit coupling, r²SCAN's mean masses were 8% off for the electrons of 12 semiconductors and 13% off for the holes of nine, which were mostly too light."}, "notes": ["A carrier's mass is the harmonic mean over directions.", "The distance to the next band is the least at one k-point, among the states within 0.1 eV of the edge.", "Spin–orbit coupling on its heavy atoms can change the masses markedly.", "Coordinates of k are in the reciprocal axes of the conventional cell.", "The remaining notes are on the crystal's structure and ground state.", "Without spin–orbit coupling, a narrow gap in r²SCAN+rVV10 of a compound of Sb, Te, Hg or Tl can be too wide as well as too narrow.", "With spin–orbit coupling a gap in r²SCAN+rVV10 is usually too narrow, so it needn't be nearer the real one than the gap without."], "caution": "Some of these results are doubtful; see the notes after them.", "values": {"electron_mass_mₑ": 0.28, "electron_masses_by_direction_mₑ": {"along b": 0.12, "at 4° from the normal to the bc plane": 0.44, "at 4° from c": 2.5}, "electron_density_of_states_mass_mₑ": 0.59, "effective_density_of_conduction_states_at_300_K_per_cm3": 1.1e+19, "conduction_bottom_at": "zone-boundary point k = (0.5, 0, 0)", "distance_to_the_next_conduction_band_eV": 0.26, "hole_mass_mₑ": 0.72, "hole_masses_by_direction_mₑ": {"along b": 0.27, "along a": 2.7, "normal to the ab plane": 24}, "hole_density_of_states_mass_mₑ": 2.1, "effective_density_of_valence_states_at_300_K_per_cm3": 7.5e+19, "valence_top_at": "Γ", "distance_to_the_next_valence_band_eV": 0.32}, "structure": {"cell": {"a": 8.84, "b": 4.407, "c": 9.753, "beta": 101.02}, "sites": [["Sr", "2e", 0.1704, 0.25, 0.2659], ["Au", "2e", 0.0691, 0.25, 0.5816], ["Sb", "2e", 0.6637, 0.25, 0.1462], ["Te", "2e", 0.1062, 0.25, 0.8808], ["Te", "2e", 0.5761, 0.25, 0.8344], ["Te", "2e", 0.7382, 0.25, 0.4718]], "relaxed_in": "r²SCAN+rVV10", "starting_structure": "a calculated one from the Alexandria database"}, "ground_state": {"method": "r²SCAN+rVV10", "program": "dft", "energy_above_hull_meV_per_atom": 88, "magnetic_order": "none"}, "notes_on_the_results": {"notes": ["With spin–orbit coupling the valence top is at the zone-boundary point k = (0, 0, 0.5), so the holes' masses may differ from these."]}, "run_times": {"this_property": ["r²SCAN+rVV10 single point with band energies, 6 runs (12 atoms, 72 k-points): from 9 s (bands at 48 k-points) to 33 s (bands at 320 k-points) on 16 vCPUs (AMD EPYC), summing to 2.2 min.", "r²SCAN+rVV10 single point with band energies (12 atoms, 72 k-points, bands at 1 k-point): 17 s on 4 vCPUs (AMD EPYC).", "BoltzTraP2, band interpolation and Boltzmann transport (12 atoms, 5 bands, 727 irreducible k-points): 20 s on 4 vCPUs (AMD EPYC).", "Together these used 38 vCPU-minutes."]}}